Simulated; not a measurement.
{"formula": "CsGdZnTe3", "space_group": "Cmcm", "property": "the band gap in LAK, TASK, mTASK or HLE17, semilocal stand-ins for a hybrid", "method": {"name": "a meta-GGA made for gaps, starting from the crystal as relaxed in r²SCAN+rVV10", "program": "VASP 6.6.1", "settings": {"functional": "TASK"}, "run_in": "TASK", "in_general": "Each meta-GGA is self-consistent on the ground state's structure and magnetic order, without spin–orbit coupling. In our tests against measured gaps, mean errors for s–p semiconductors and wide-gap insulators were: TASK +0.1 and −0.5 eV, mTASK +0.4 and +0.5, LAK −0.2 and −2.4, HLE17 −0.3 and −1.7, and r²SCAN −0.6 and −2.5. All were low for oxides with empty d shells, and TASK averaged −0.7 in oxides and fluorides. VASP gives the levels, and our own scripts find the band edges. Any check in GPAW calls Libxc through a wrapper of our own for LAK and HLE17, and makes some of its PAW files afresh.", "caveats": ["In an insulator, potentials of this kind put the f levels of Gd too near the Fermi level. So a real gap that involves them usually comes out too small, and is often missing where the shell holds electrons."]}, "notes": ["In an insulator, potentials of this kind put the f levels of Gd too near the Fermi level. So a real gap that involves them usually comes out too small, and is often missing where the shell holds electrons."], "structure": {"cell": {"a": 4.413, "b": 16.711, "c": 11.714}, "sites": [["Cs", "4c", 0, 0.2563, 0.25], ["Gd", "4a", 0, 0, 0], ["Zn", "4c", 0, 0.5403, 0.25], ["Te", "4c", 0, 0.9419, 0.25], ["Te", "8f", 0, 0.376, 0.5592]], "relaxed_in": "r²SCAN+rVV10", "starting_structure": "a measured one from the Crystallography Open Database"}, "values": {"band_gap_in_TASK_in_eV": 2.32, "excess_of_the_least_direct_gap_over_the_band_gap_in_TASK_in_eV": 0.02}, "notes_on_the_results": {"notes": ["Band gap in TASK, by VASP, on the structure and in the magnetic order that r²SCAN+rVV10 gave: 2.32 eV, indirect. The least direct gap is 2.35 eV. That is in the zone of the magnetic cell, which is twice as large as the crystal's primitive cell and folds its bands.", "Band gap in r²SCAN+rVV10 itself, by our DFT code in the ground state: 1.79 eV, direct.", "Moments within atomic spheres in TASK: Gd 7.06 μB (r²SCAN+rVV10 has 7.02)."]}, "run_times": {"this_calculation": ["VASP, TASK ground state and band-edge search, including its r²SCAN start (24 atoms, 12 k-points, spin-polarised): 4.7 h on 16 vCPUs (AMD EPYC)."]}}